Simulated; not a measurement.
{"formula": "ThPtGa", "space_group": "P-62m", "property": "dilute substitutional solute", "of": {"solute": "Sn"}, "method": {"name": "r²SCAN supercell, relaxed in a fixed cell and corrected for its strain", "program": "dft", "known_error": "In pure non-magnetic metals, plain r²SCAN missed 22 measured heats of solution by 0.13 eV on average and up to 0.5, 32 changes of volume by 0.6 Å³ and up to 3.8, with transition metals' the worst, and 18 bindings with a vacancy by 0.07 eV and up to 0.2, and all three heats at saturation were 0.3 to 0.7 eV too high; no compound was checked."}, "notes": ["One atom of Sn took the place of one of Ga or Th or Pt in a supercell of 54 atoms that repeats every 11.0 Å, and the atoms were relaxed in the fixed cell. Each of four unlike sites was calculated.", "An element's sites are numbered in the order in which the structure lists them.", "The values leave out spin–orbit coupling."], "caution": "The crystal's structure or ground state is in some doubt; see the notes after the results.", "structure": {"cell": {"a": 7.347, "c": 4.092}, "sites": [["Th", "3f", 0.4146, 0, 0], ["Pt", "1a", 0, 0, 0], ["Pt", "2d", "1/3", "2/3", 0.5], ["Ga", "3g", 0.7609, 0, 0.5]], "relaxed_in": "r²SCAN", "starting_structure": "a calculated one from the Materials Project"}, "values": {"replaces": "Ga", "heat_of_solution_from_its_element_eV": -0.55, "chemical_potential_of_the_replaced_atom_for_that_heat_from_its_element_eV": -0.79, "heat_of_solution_at_saturation_eV": 0.38, "change_of_volume_Å3_per_solute_atom": 7.2}, "ground_state": {"method": "r²SCAN", "program": "dft", "energy_above_hull_meV_per_atom": 0, "magnetic_order": "none"}, "notes_on_the_results": {"notes": ["Its heat of solution on Ga is −0.55 eV, counted from grey Sn (space group Fd-3m), so dissolving it gives off heat. That is for the growth of the host that favours the solute most, with a chemical potential, counted from the element at 0 K, of −0.79 eV for Ga, in equilibrium with solid ThPt from the Materials Project. The heat would be 0.58 eV on Th, 0.69 eV on Pt2 and 1.18 eV on Pt1, in the growth that favours each. So those differences needn't be site preferences. The Sn prefers the site of Ga to that of Pt2 by 1.23 eV where the host is grown poorest in Ga or Pt, and the site of Ga to that of Th by 0.75 eV where it is poorest in Th. At saturation the heat on Ga is 0.38 eV, with chemical potentials, counted from the elements at 0 K, of −0.61 eV for Sn and −0.48 eV for Ga, in equilibrium with solid ThPtSn from the Materials Project. The higher the heat at saturation, the less dissolves. r²SCAN puts grey tin about 0.1 eV too low beside the metal, which raises a heat that is counted from it.", "With the Sn on Ga, relaxing moves the nearest atoms: 4 Pt by 0.06 Å outwards; 2 Ga by 0.04 Å outwards. The Sn stays on the site, and as nearest neighbours has 4 Pt at 2.77 to 2.90 Å, 2 Ga at 3.10 Å and 1 Th at 3.32 Å. By the cell's stress and the host's bulk modulus, each atom of Sn would swell the crystal by 7.2 Å³, or 34% of a mean atom's volume. For the fixed cell's strain, 0.01 eV has been taken off its energy there. This state has no moments, and no run started with one on the solute.", "On Th the Sn would change the volume by −6.5 Å³, and has 5 Pt at 2.84 to 3.04 Å and 6 Ga at 3.23 to 3.42 Å. On Pt2 it would change the volume by +13.9 Å³, and has 3 Ga at 2.95 Å and 6 Th at 3.14 Å. On Pt1 it would change the volume by +14.8 Å³, and has 6 Ga at 2.84 Å and 3 Th at 3.18 Å.", "No site between the atoms was calculated. Each cell was relaxed again after the Sn had been pushed 0.3 Å off its place, so that no symmetry could hold it. That gained no more than 0.02 eV. A lower form may still have been missed. Zero-point motion and the entropy of vibrations are left out.", "The remaining notes are on the crystal's structure and ground state.", "Learned potentials relaxed some other structures of this formula and put them higher, and DFT didn't calculate them, so one may still be lower."]}, "run_times": {"this_property": ["Choice of a supercell: 2 s on 16 vCPUs (AMD EPYC).", "r²SCAN single point, 11 runs: from 82 s (9 atoms, 1,050 k-points) to 6.6 min (54 atoms, 175 k-points) on 16 vCPUs (Intel Xeon), summing to 38 min.", "r²SCAN relaxation in a fixed cell, 12 runs (54 atoms, 3×3×3 k-mesh): from 68 s (4 steps) to 4.4 min (5 steps) on 16 vCPUs (Intel Xeon), summing to 31 min.", "Together these used 18 vCPU-hours.", "Its runs, timed or not, include those on the perfect crystal, but not any shared ones behind its elements' energies and its competing phases."]}}